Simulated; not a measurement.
{"material": "amorphous In₄₆Sn₂₈Zn₁₈Ga₈ oxide", "family": "amorphous oxide semiconductors", "design": {"base": "In", "second": "Ga", "second_percent": 8, "third": "Zn", "third_percent": 18, "fourth": "Sn", "fourth_percent": 28}, "nominal_atomic_percent": {"Ga": 3.14, "In": 18.04, "O": 60.78, "Sn": 10.98, "Zn": 7.06}, "method": "The learned potential PET-MAD-S 1.6 cooled 6 melts of about 100 atoms (starting temperature 3500 to 3900 K) at 76 to 700 K/ps, with its pressure corrected to DFT's, to 45% of their starting temperature, and then to 300 K in a few ps. r²SCAN+rVV10 then relaxed each glass's atoms and volume at 0 K. Springs kept the hot anions from pairing. So fast a quench leaves more disorder than a real glass has, and the composition may really crystallise or unmix. VASP then calculated the cells in r²SCAN+rVV10 at one k-point, without spin. A cell counts as relaxed if no force is over 0.15 eV/Å. A learned potential proposes how the ions follow a strain or a field, and directions in which it slides are pinned. That can leave one cell's modulus a fifth too high. The moduli are Voigt's averages, an upper bound. Neighbours are counted within 1.32 times the cation's usual distance to its three nearest anions, and their means are over the cations. The mean bond length averages each kind of bond's median. The formation energy is from the elements' crystals and molecules, whose runs had their own cutoff and k-meshes, with no correction. The electrons' responses are plain r²SCAN's. ε∞ is from our DFT code, by perturbation theory on a 3×3×3 mesh, with the cells as VASP had relaxed them. The ions' part of κ is VASP's, with Born charges from a finite field at one k-point. The spectrum is VASP's, of independent electrons on a 3×3×3 mesh, with the empty bands raised by HSE06's shift. Tauc's line is fitted where α is 30,000 to 200,000 per cm, and no gap is given where it ends well below the cells' lowest transitions. The index is at 633 nm, from our DFT code's ε∞, with that spectrum's dispersion.", "check_against_measurements": {"summary": "Against measurements on dense films and bulk glasses of oxides and oxynitrides, this method's mean error, and its root-mean-square error in a change, were: density 1% low and 5% (45 cases); Young's modulus 18% low and 21% (29 cases); index 1% high and 3% (34 cases); dielectric constant κ 3% low and 37% (76 cases); Tauc gap 13% low and 23% (31 cases, and 1 with no value). Over amorphous materials of all sorts, they were 1% high and 2% for 50 bond lengths, and 1% high and 13% for 53 coordination numbers. No formation energy or thermal conductivity was compared. Those cases had ε∞ from VASP's finite field at one k-point, so the index and κ with our DFT code's ε∞ haven't been compared with measurements.", "properties": {"density": {"bar": "met", "least_change_taken_as_resolved": "12%"}, "Young's modulus": {"bar": "missed, with an error in a change of 21% (23% among films), against a bar of 11% and 64% for predicting no change", "least_change_taken_as_resolved": "26%"}, "refractive index": {"bar": "missed, with an error in a change of 4.1% among films, against a bar of 3.5% and 19% for predicting no change", "least_change_taken_as_resolved": "7%"}, "dielectric constant κ": {"bar": "missed, with an error in a change of 37% (45% among films), against a bar of 15% and 90% for predicting no change", "least_change_taken_as_resolved": "57%"}, "mean bond length": {"bar": "missed, with an error in a change of 2.7% among films, against a bar of 2% and 22% for predicting no change", "least_change_taken_as_resolved": "4%"}, "mean coordination number": {"bar": "missed, with an error in a change of 13% (15% among films), against a bar of 10% and 69% for predicting no change", "least_change_taken_as_resolved": "17%"}}}, "density_g_per_cm3": {"mean": 6.578, "standard_error": 0.057, "cells": 6}, "youngs_modulus_gpa": {"mean": 115.703, "standard_error": 2.252, "cells": 6}, "refractive_index": {"mean": 2.154, "standard_error": 0.012, "cells": 4}, "static_dielectric_constant": {"mean": 15.045, "standard_error": 0.711, "cells": 4}, "mean_coordination": {"mean": 5.428, "standard_error": 0.051, "cells": 6}, "mean_bond_length_angstrom": {"mean": 2.091, "standard_error": 0.003, "cells": 6}, "formation_energy_ev_per_atom": {"mean": -1.771, "standard_error": 0.008, "cells": 6}, "reuss_lower_bound_on_youngs_modulus_gpa": 107.638, "neighbours": {"Ga": {"O": {"number": 4.579, "median_distance_angstrom": 1.895}}, "In": {"O": {"number": 5.706, "median_distance_angstrom": 2.16}}, "O": {"Ga": {"number": 0.238, "median_distance_angstrom": 1.895}, "In": {"number": 1.699, "median_distance_angstrom": 2.16}, "Sn": {"number": 1.041, "median_distance_angstrom": 2.065}, "Zn": {"number": 0.522, "median_distance_angstrom": 2.007}}, "Sn": {"O": {"number": 5.773, "median_distance_angstrom": 2.065}}, "Zn": {"O": {"number": 4.548, "median_distance_angstrom": 2.007}}}, "notes_on_the_results": {"remarks": ["1 of the 6 melts showed Bragg peaks at first, and ended amorphous only when cooled again, faster.", "HSE06's highest filled and lowest empty levels at Γ, which may be a defect's, lie 2.33, 2.18, 2.39, 2.22 eV apart in the cells. It puts the six levels on each side of the gap 1.14 eV further apart, on average, than r²SCAN does.", "No Tauc gap is given, since the fitted line ends below the cells' lowest transitions.", "The cells' own indices are 2.176, 2.171, 2.124, 2.146, and those cells' mean density is 6.535 g/cm³."]}, "run_times": ["r²SCAN response to a field in our DFT code, 4 runs (97 to 102 atoms): 28 to 32 s each on one H100."]}